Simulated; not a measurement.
{"formula": "BaSr2OsO6(O2)", "space_group": "P2/m", "property": "spin–orbit splittings at the band edges", "method": {"name": "r²SCAN with spin–orbit coupling", "program": "dft", "known_error": "In our tests on 11 semiconductors with no atom heavier than tellurium, r²SCAN's split-off energies were typically 5% under the measured ones (in Carrier and Wei, arXiv:cond-mat/0403409), while its gaps are usually too narrow, and its spin splittings have had only one test against measurement (Sakano et al., arXiv:1205.3005)."}, "notes": ["The bands, and so the gap, were made self-consistent with spin–orbit coupling, with no atom moved.", "The crystal has an inversion, which with time reversal keeps every level twofold, so no band's spins are split.", "Coordinates of k are in the reciprocal axes of the conventional cell."], "caution": "The crystal's structure or ground state is in some doubt; see the notes after the results.", "values": {"r²SCAN_gap_without_the_coupling_eV": 0.39, "r²SCAN_gap_with_the_coupling_eV": 0.35, "valence_top_at": "zone-boundary point k = (0.5, 0.5, −0.5)", "conduction_bottom_at": "Γ", "valence_spin_splitting_meV": 0, "valence_spin_splitting_coefficient_α_eV_Å": 0, "conduction_spin_splitting_meV": 0, "conduction_spin_splitting_coefficient_α_eV_Å": 0}, "structure": {"cell": {"a": 4.464, "b": 5.429, "c": 7.19, "beta": 107.96}, "sites": [["Ba", "1a", 0, 0, 0], ["Sr", "2n", 0.3275, 0.5, 0.7082], ["Os", "1g", 0.5, 0, 0.5], ["O", "2m", 0.3917, 0, 0.733], ["O", "2n", 0.167, 0.5, 0.0079], ["O", "4o", 0.2093, 0.242, 0.392]], "relaxed_in": "r²SCAN", "starting_structure": "a calculated one from the Alexandria database"}, "ground_state": {"method": "r²SCAN", "program": "dft", "energy_above_hull_meV_per_atom": 9, "magnetic_order": "none"}, "notes_on_the_results": {"notes": ["Without the coupling, neither edge is a threefold level that lies clear of the other bands, so no split-off energy is given.", "The remaining notes are on the crystal's structure and ground state.", "In r²SCAN, a gap as narrow as this crystal's is often half the real one, or less."]}, "run_times": {"this_property": ["r²SCAN+SOC single point with band energies (12 atoms, 90 k-points, with a search for the band edges over many further k-points): 19 s on 16 vCPUs (Intel Xeon)."]}}